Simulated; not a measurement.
{"formula": "Cs2ThCl8", "space_group": "C2/m", "property": "spin–orbit splittings at the band edges", "method": {"name": "r²SCAN with spin–orbit coupling", "program": "dft", "known_error": "In our tests on 11 semiconductors with no atom heavier than tellurium, r²SCAN's split-off energies were typically 5% under the measured ones (in Carrier and Wei, arXiv:cond-mat/0403409), while its gaps are usually too narrow, and its spin splittings have had only one test against measurement (Sakano et al., arXiv:1205.3005)."}, "notes": ["The bands, and so the gap, were made self-consistent with spin–orbit coupling, with no atom moved.", "The crystal has an inversion, which with time reversal keeps every level twofold, so no band's spins are split.", "Coordinates of k are in the reciprocal axes of the conventional cell.", "The remaining notes are on the crystal's structure and ground state.", "The gap of a halide in r²SCAN+rVV10 is typically 25 to 35% too narrow, by our tests."], "caution": "The crystal's structure or ground state is in some doubt; see the notes after the results.", "values": {"r²SCAN_gap_without_the_coupling_eV": 3.26, "r²SCAN_gap_with_the_coupling_eV": 3.25, "valence_top_at": "zone-boundary point k = (0, 0, 0.5)", "conduction_bottom_at": "zone-boundary point k = (0, 0, 0.5)", "valence_spin_splitting_meV": 0, "valence_spin_splitting_coefficient_α_eV_Å": 0, "conduction_spin_splitting_meV": 0, "conduction_spin_splitting_coefficient_α_eV_Å": 0}, "structure": {"cell": {"a": 10.291, "b": 9.297, "c": 8.716, "beta": 112.5}, "sites": [["Cs", "4i", 0.2285, 0, 0.6305], ["Th", "2a", 0, 0, 0], ["Cl", "4i", 0.2701, 0, 0.0322], ["Cl", "4i", 0.4298, 0, 0.3782], ["Cl", "8j", 0.0561, 0.1916, 0.2499]], "relaxed_in": "r²SCAN+rVV10", "starting_structure": "a calculated one from the Alexandria database"}, "ground_state": {"method": "r²SCAN+rVV10", "program": "dft", "energy_above_hull_meV_per_atom": 67, "magnetic_order": "none"}, "notes_on_the_results": {"notes": ["Without the coupling, neither edge is a threefold level that lies clear of the other bands, so no split-off energy is given.", "The remaining notes are on the crystal's structure and ground state.", "The crystal's relaxation moved far from the starting structure."]}, "run_times": {"this_property": ["r²SCAN single point, 2 runs (11 atoms): 12 s (32 k-points) and 27 s (96 k-points) on 4 vCPUs (Intel Xeon).", "r²SCAN single point with band energies, 2 runs (11 atoms, 32 k-points): 6 s (bands at 51 k-points) and 14 s (bands at 74 k-points) on 16 vCPUs.", "r²SCAN+SOC single point with band energies (11 atoms, 32 k-points, with a search for the band edges over many further k-points): 11 s on 16 vCPUs (AMD EPYC).", "Together these used 11 vCPU-minutes."]}}